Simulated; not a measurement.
{"formula": "GdAl2", "space_group": "Fd-3m", "property": "relaxed structure and ground state", "method": {"name": "r²SCAN+rVV10", "program": "dft", "in_general": "The crystal is relaxed with density functional theory in a plane-wave PAW code, using r²SCAN+rVV10, with spin. That is r²SCAN, a meta-GGA functional, with the nonlocal rVV10 term for dispersion forces. DFT starts from a learned potential's guess (PET-MAD or PET-OMat) where that lies near the starting structure, and from the starting structure too where the guess goes far. A few collinear magnetic orders are tried wherever a moment survives, and the relaxation keeps the starting symmetry unless such an order lowers it. All this is at 0 K, for perfectly ordered crystals, without zero-point energy, spin–orbit coupling or a Hubbard U."}, "values": {"volume_Å3_per_atom": 20.3, "density_g_per_cm3": 5.76, "formation_energy_eV_per_atom": -0.577, "cohesive_energy_eV_per_atom": 4.5, "band_gap_eV": 0.0, "magnetic_order": "ferromagnetic", "net_spin_moment_μB_per_formula_unit": 7.58, "largest_atomic_spin_moment_μB": 7.34}, "structure": {"origin_choice": 2, "cell": {"a": 7.868}, "sites": [["Gd", "8a", 0.125, 0.125, 0.125], ["Al", "16d", 0.5, 0.5, 0.5]], "relaxed_in": "r²SCAN+rVV10", "starting_structure": "a calculated one from the Materials Project", "before_relaxation": {"space_group": "Fd-3m", "origin_choice": 2, "cell": {"a": 7.884}, "sites": [["Gd", "8a", 0.125, 0.125, 0.125], ["Al", "16d", 0.5, 0.5, 0.5]]}}, "notes_on_the_results": {"notes": ["Relaxed GdAl₂: space group Fd-3m, 6 atoms in the primitive cell, 20.30 Å³ per atom, 5.76 g/cm³", "Neighbours: Gd has 12 Al at 3.26 Å and 4 Gd at 3.41 Å. Al has 6 Al at 2.78 Å and 6 Gd at 3.26 Å [icosahedron].", "Formation energy: −0.577 eV per atom, from ferromagnetic hcp Gd (space group P6_3/mmc) and fcc Al (space group Fm-3m).", "Magnetism: ferromagnetic, with a net moment of 7.58 μB per formula unit (μ₀M = 1.450 T). The moments within atomic spheres, whose radii are about 0.4 of each atom's shortest bond and so grow with it, are Gd 7.34, Al −0.04 μB.", "This is the lowest state found from six collinear starts. On the structure relaxed from parallel spins, rougher runs with fewer k-points give the states these energies in meV per Gd, by the share of Gd–Gd pairs that are opposed: parallel, 0; 1/4 at 3.41 Å and 7/12 at 6.52 Å, +19.5; 1/4 at 3.41 Å and 3/4 at 6.52 Å, +25; half at 3.41 Å and half at 6.52 Å, +38; all at 3.41 Å and all at 6.52 Å, +65. With each relaxed and with the full k-points, the best other state lies 22 meV per Gd higher. The list leaves out further states, from +78 up.", "Band gap (r²SCAN+rVV10): none, so it is a metal. The density of states at the Fermi level, averaged over about 0.1 eV, is 0.34 per eV per atom. Its spin polarisation is 9%, in favour of the minority spin."]}, "run_times": {"this_calculation": ["r²SCAN+rVV10 single point, 7 runs (6 atoms, spin-polarised): from 5 s (7×7×7 k-mesh, light settings) to 22 s (1,024 k-points) on 4 vCPUs (AMD EPYC), summing to 64 s.", "r²SCAN+rVV10 single point, 6 runs (spin-polarised): from 5 s (12 atoms, 256 k-points, light settings) to 28 s (24 atoms, 256 k-points) on 16 vCPUs, summing to 65 s.", "r²SCAN+rVV10 relaxation, 3 runs (spin-polarised): from 11 s (6 atoms, 7×7×7 k-mesh, 4 steps) to 26 s (24 atoms, 90 k-points, 4 steps) on 16 vCPUs, summing to 48 s.", "r²SCAN+rVV10 single point with band energies (6 atoms, 1,024 k-points, bands at 72 k-points, spin-polarised): 5 s on 16 vCPUs (AMD EPYC).", "Together these used 36 vCPU-minutes."]}}